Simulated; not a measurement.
{"formula": "RbNa2TmF6", "space_group": "R3", "property": "point defect", "of": {"defect": "Mg on Tm's site"}, "method": {"name": "r²SCAN supercell at one k-point, searched from several starting structures in PBEsol, corrected for its size, and set against HSE06's band edges", "program": "VASP 6.6.1, with our DFT code for the band edges and the permittivity, and pydefect 0.10.1 for the correction", "known_error": "Twenty-four acceptors' levels were 0.26 eV from measured ones on average, and mostly too deep; formation energies were 0.5 eV off for Schottky and Frenkel pairs, nearly all in halides, and a like calculation of neutral oxygen vacancies was 0.8 eV off."}, "notes": ["Charges from +3 to −1 were calculated, in a supercell of 60 atoms whose images lie 10.5 Å apart. There, at one mean-value k-point, away from Γ, VASP relaxed 18 defect structures with PBEsol, and then, with r²SCAN, the best at each charge that the defect held. A relaxation stops, often at its first step in the second functional, once it is predicted to gain under 4 meV more in the first or 8 meV in the second, and that gain is counted. One that runs out of steps may have up to 50 meV left. The size correction (after Kumagai and Oba) uses a static permittivity of 4.9 to 5.9 by axis.", "Only the nearest neighbours are listed, so longer bonds may be left out.", "The remaining notes are on the crystal's structure and ground state.", "Tm is calculated as trivalent, with its 4f electrons held in the core, so their moment and levels are left out. Its PAW file is pslibrary's, regenerated with an added f projector that was set by agreement with VASP.", "Tm's empty 4f level may really lie below the conduction band, and narrow the gap.", "The gap in r²SCAN is usually too narrow, unless a real 4f level lies inside it."], "caution": "Some of these results are doubtful; see the notes after them.", "structure": {"cell": {"a": 5.939, "c": 15.835}, "sites": [["Rb", "3a", 0, 0, 0], ["Na", "3a", 0, 0, 0.2176], ["Na", "3a", 0, 0, 0.7309], ["Tm", "3a", 0, 0, 0.5267], ["F", "9b", 0.0112, 0.3436, 0.1335], ["F", "9b", 0.1182, 0.7482, 0.2845]], "relaxed_in": "r²SCAN", "starting_structure": "a calculated one from the Alexandria database"}, "values": {"stable_charges": null, "transition_levels": null, "formation_energy_with_fermi_level_at_valence_band_top_eV": null, "formation_energy_with_fermi_level_in_mid_gap_eV": null}, "ground_state": {"method": "r²SCAN", "program": "our DFT code", "energy_above_hull_meV_per_atom": 58, "magnetic_order_without_4f_moments": "none"}, "notes_on_the_results": {"notes": ["The band edges are HSE06's, by our DFT code, 8.5 eV apart. Aligned by the mean electrostatic potential, HSE06's valence-band top lies 1.05 eV below r²SCAN's, and its conduction-band bottom 0.28 eV above r²SCAN's, whose gap is 7.19 eV with the supercell's settings. The 4f electrons of Tm are held in the core, so any band edge, level or trapping that they would bring is left out. Unless it is said below, a deep level stays put while those edges move, so its depth changes by that edge's shift.", "The defect's levels aren't settled, since at a charge of +3 and 0 a run didn't finish or didn't settle.", "The study goes on without counting those runs of the defect, so none of the numbers below is settled. As the Fermi level rises through the gap, the defect's charge goes from 0 to −1. (0/−1) lies 3.81 eV above the valence-band top and 4.72 eV below the conduction-band bottom: its hole traps itself on a pair of F that were 2.66 Å apart. That comes from the closed shell's own orbital, counted from the band edge, which avoids the self-interaction that spreads such a carrier. This level moves with that edge, so HSE06's shift is no part of its depth. A missing state could only deepen the acceptor level.", "At a charge of −1, it has 6 F at 2.03 to 2.06 Å, where Tm had 6 F at 2.14 Å. At a charge of 0 the defect has the trapped hole. It is shared by two F, which close from 2.66 to 1.99 Å and hold 51% and 46% of its orbital.", "Formation energy, not settled: −0.56 eV with the Fermi level in mid-gap (−0.11 eV at the valence-band top and −4.83 eV at the conduction-band bottom), under the conditions of growth that favour the defect most, with chemical potentials, counted from the elements at 0 K, of −9.54 eV for Mg and −15.19 eV for Tm, in equilibrium with F₂ gas at 1000 K and 1 bar, solid NaF from the Materials Project, solid NaTmF₄ (structure by analogy), solid Rb₂NaTmF₆ (structure by analogy) and solid RbMgF₃ from the Materials Project. Where the energy is below zero, the defect would form until it had moved the Fermi level. These energies put the crystal 58 meV per atom above its competing phases of other formulas, so it is taken as level with them, which narrows the chemical potentials' range or fixes them.", "At a charge of 0 the defect can capture an electron from the conduction-band bottom, which frees 4.72 eV. Its luminescence isn't settled, since its levels aren't, so these numbers are only for information. The atoms then move, by 5.2 amu^½ Å in mass-weighted distance, and give 2.61 eV to phonons, so the emission peaks at 2.11 eV. Of that relaxation, 0.60 eV is the correction for the cell's size, mostly for the ions' polarisation beyond it. The motion and its forces are only those within the cell. By the forces that set off that motion, the phonons' mean energy is 52 meV, and so the Huang–Rhys factor is 50. That makes the band 0.87 eV wide at half its height in the cold, and 0.99 eV at 300 K. The two states' parabolas cross 0.43 eV up, which is the classical barrier to capture without light. Any error in HSE06's gap passes into these energies.", "At a charge of +3 at least one starting structure didn't settle, or rearranged the whole cell, and is left out.", "These further numbers aren't settled. A state at a charge of +2 isn't counted, since this method can't put a further, loosely held hole on the same footing as the trapped first one. If it is counted, then by r²SCAN's own states, at +3, +2, +1 and −1, without the trapped one, (+2/+1) lies 0.33 eV above the valence-band top."]}, "run_times": {"this_property": ["Our DFT code, r²SCAN single point (10 atoms, 4×4×4 k-mesh): 9 s on 4 vCPUs (Intel Xeon).", "Our DFT code, HSE06 single point with band energies (10 atoms, 50 k-points, bands at 1 k-point): 34 s on 16 vCPUs (Intel Xeon).", "Our DFT code, r²SCAN single point with band energies (10 atoms, 5×5×5 k-mesh, bands at 4 k-points): 14 s on 4 vCPUs (Intel Xeon).", "Our DFT code, r²SCAN DFPT Γ-point phonons, permittivity and Born charges with their ground state (10 atoms, 4×4×4 k-mesh): 2.7 min on 16 vCPUs (Intel Xeon).", "pydefect, finite-size charge corrections, 28 runs: 2 to 4 s each on 4 vCPUs (Intel Xeon), summing to 64 s.", "Its runs, timed or not, include those on the perfect crystal, and any on an element, but not those behind its hull of competing phases."]}}